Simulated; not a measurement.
{"formula": "NiRhPt", "space_group": "I4mm", "property": "magnetic ground state among collinear orders", "method": {"name": "r²SCAN", "program": "dft", "known_error": "On metals of V to Ni other than oxides and halides in our tests, it told rightly whether a magnet has a net moment or is an antiferromagnet in 82 of 96, made strong magnets' net moments 14% too large on average, and gave moments to 13 of 22 that have no magnetic order. Its competing phases and elements may have used any of our builds. Put on one zero, their energies agreed within 0.13 meV per atom in nine of ten, but about one magnetic run in fifty ended in another state."}, "notes": ["The moments are spins alone, and a site's is that within a sphere whose radius is about 0.4 of its atom's shortest bond.", "The values with spin–orbit coupling rest on a further run, with no atom moved and the spins started along c. All the others leave it out.", "Moments that are too large can reverse the polarisation's sign, as they do in iron.", "In our tests r²SCAN made most magnetic metals' net moments too large, a few by over half. A weak moment can be several times too large, and even a large one may not be real.", "The magnetic orders were compared without spin–orbit coupling, which is strong on Rh, and can change which is lowest."], "caution": "Some of these results are doubtful; see the notes after them.", "values": {"magnetic_order": "ferromagnetic", "kind_of_order_is_decided_in_this_method": true, "net_moment_μB_per_formula_unit": 2.27, "magnetisation_T": 0.66, "site_moments_μB": {"Ni": 1.06, "Rh": 0.97, "Pt": 0.34}, "spin_polarisation_at_fermi_level_percent": -51, "with_spin_orbit": {"sizes_of_spin_moments_μB": {"Ni": 1.03, "Rh": 0.92, "Pt": 0.32}, "net_spin_moment_μB_per_formula_unit": 2.17}, "without_it_on_the_same_k_points": {"sizes_of_spin_moments_μB": {"Ni": 1.06, "Rh": 0.96, "Pt": 0.34}, "net_spin_moment_μB_per_formula_unit": 2.26}, "list_of_orders": [{"order": "parallel spins", "energy_meV_per_magnetic_atom": 0}, {"order": "spins opposed in none of the Ni–Rh pairs at 2.56 Å, none of the Ni–Ni pairs at 2.69 Å and all of the Ni–Rh pairs at 3.85 Å (0.8 μB on Rh)", "energy_meV_per_magnetic_atom": 9.5}, {"order": "spins opposed in all of the Ni–Ni pairs at 2.69 Å (no moment on Rh)", "energy_meV_per_magnetic_atom": 57}]}, "structure": {"cell": {"a": 2.691, "c": 11.129}, "sites": [["Ni", "2a", 0, 0, 0], ["Rh", "2a", 0, 0, 0.3458], ["Pt", "2a", 0, 0, 0.6642]], "relaxed_in": "r²SCAN", "starting_structure": "a calculated one from the Alexandria database"}, "ground_state": {"method": "r²SCAN", "program": "dft", "energy_above_hull_meV_per_atom": 38}, "notes_on_the_results": {"notes": ["By their coarse meshes of k-points, the list's energies can be several meV off.", "The polarisation is averaged over about 0.1 eV, and is negative since it favours the minority spin.", "This is the lowest state found from 12 collinear starts. The list's distances and energies, per Ni or Rh atom, are from rougher runs with fewer k-points, on the structure relaxed from parallel spins. With the two compared states relaxed and with the full k-points, the best other state lies 4.6 meV per Ni or Rh atom higher. The list leaves out further states, from +62 up."]}}